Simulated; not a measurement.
{"material": "Pt(111) on ReB₂(11−20) (rhenium diboride structure)", "family": "metal films on borides", "design": {"metal": "Pt(111)", "substrate": "ReB2(11-20)"}, "interface": "Pt(111) on ReB₂(11−20) (rhenium diboride structure)", "metal_structure": "fcc", "model": "A clean film on a clean face, at 0 K. It is strained to a common cell with at least six of its atoms to a layer, and never to a smaller one or a multiple of that, even where the two lattices match, so it usually meets the face at many different sites. The work of adhesion is the work to part them, or twice the metal's surface energy if that is less. The contact angle follows from it by the Young–Dupré equation.", "method": "r²SCAN+rVV10 with PAW at 450 eV, in the DFT code. The learned potential PET-MAD searched for the face's reconstruction and the film's placing, and DFT relaxed the lowest that it found, with the ceramic's lower half held and the film's outer layers rigid. There is no dipole correction. Each material's crystal and surface energy, and an insulator's band edges, were calculated once beforehand, and aren't among this design's timed runs.", "check_against_measurements": {"summary": "The work of adhesion was compared with published wetting, mostly read at second hand (Samsonov 1973, Passerone 2006 and 2007, and others). Nearly all is of liquid drops, whose works were divided by 0.78, the median ratio of the liquids' measured tensions to the calculated surface energies. On 18 pairs, changes were 1.21 J/m² off, against 1.36 for predicting none. All 18 were calculated to wet fully, though 13 were measured at over 90°, perhaps on oxidised faces. Each value is then twice the metal's surface energy, whatever the substrate. With one disputed pair, Cu on TiB₂, the method is no better than predicting no change. The height is unchecked. Those pairs are all on TiB₂, ZrB₂ and HfB₂, so the other borides are unchecked, as are films of Sb, Bi and compounds.", "properties": {"work of adhesion": {"bar": "missed, with an error in a change of 1.21 J/m² where at most 0.45 was allowed, and 55% of signs right where 80% were needed", "least_change_taken_as_resolved": "1.3 J/m²"}}}, "work_of_adhesion_J_per_m2": 4.2, "work_to_part_J_per_m2": 4.99, "work_to_part_before_sides_relax_J_per_m2": 6.08, "work_to_part_by_PET_MAD_J_per_m2": 3.97, "given_back_as_sides_relax_J_per_m2": {"film": 0.82, "ceramic": 0.27}, "contact_angle_degrees": 0, "metal_surface_energy_J_per_m2": 2.1, "ceramic_surface_energy_mean_of_both_faces_J_per_m2": 4.25, "first_layer_above_highest_ceramic_atom_angstrom": 1.85, "first_layer_to_nearest_ceramic_atom": {"Pt–Re": {"least_angstrom": 2.49, "mean_angstrom": 2.7, "film_atoms": 11, "film_atoms_near_the_least": 7, "near_means_within_angstrom": 0.35}, "Pt–B": {"least_angstrom": 2.08, "mean_angstrom": 2.33, "film_atoms": 11, "film_atoms_near_the_least": 8, "near_means_within_angstrom": 0.35}}, "in_the_top_angstrom_of_a_cell_of_the_bare_face": "4 B and 2 Re", "area_angstrom2": 74.8, "film_principal_strains": [0.0373, -0.0171], "angle_as_laid_between_film_shortest_in_plane_bond_and_face_shortest_repeat_degrees": 13.9, "k_mesh": [4, 3, 1], "crystals": ["ReB₂ is indexed in P63/mmc, with a = 2.897 Å, c = 7.457 Å, as DFT relaxed it. It started from the Crystallography Open Database's entry 2310090, which PET-MAD relaxed first."], "structure_relaxed_by_PET_MAD": {"cell_angstrom": [[0.0, 7.457, 0.0], [-10.036, 0.0, 0.0], [0.0, 0.0, 27.069]], "elements": ["Re", "Re", "B", "B", "B", "B", "Re", "Re", "B", "B", "B", "B", "Re", "Re", "B", "B", "B", "B", "Re", "Re", "B", "B", "B", "B", "Re", "Re", "Re", "Re", "B", "B", "B", "B", "B", "B", "B", "B", "Re", "Re", "Re", "Re", "B", "B", "B", "B", "B", "B", "B", "B", "Re", "Re", "Re", "Re", "B", "B", "B", "B", "B", "B", "B", "B", "Re", "Re", "B", "B", "B", "B", "Re", "Re", "B", "B", "B", "B", "Pt", "Pt", "Pt", "Pt", "Pt", "Pt", "Pt", "Pt", "Pt", "Pt", "Pt", "Pt", "Pt", "Pt", "Pt", "Pt", "Pt", "Pt", "Pt", "Pt", "Pt", "Pt", "Pt", "Pt", "Pt", "Pt", "Pt", "Pt", "Pt", "Pt", "Pt", "Pt", "Pt", "Pt", "Pt", "Pt", "Pt", "Pt", "Pt", "Pt", "Pt", "Pt", "Pt", "Pt"], "positions_angstrom": [[-4.295, 1.864, 5.593], [-9.313, 1.864, 5.593], [-4.233, 4.031, 5.5], [-9.252, 4.031, 5.5], [-4.234, 7.153, 5.502], [-9.252, 7.153, 5.502], [-0.725, 5.593, 5.593], [-5.743, 5.593, 5.593], [-0.785, 3.425, 5.503], [-5.803, 3.425, 5.503], [-0.786, 0.302, 5.501], [-5.804, 0.302, 5.501], [-1.678, 1.864, 6.836], [-6.696, 1.864, 6.836], [-1.697, 4.088, 6.856], [-6.715, 4.088, 6.856], [-1.697, 7.097, 6.856], [-6.715, 7.097, 6.856], [-3.342, 5.592, 6.836], [-8.36, 5.592, 6.836], [-3.322, 3.369, 6.855], [-8.341, 3.369, 6.855], [-3.322, 0.36, 6.855], [-8.341, 0.36, 6.855], [-0.836, 5.593, 8.323], [-5.854, 5.593, 8.323], [-4.182, 1.864, 8.323], [-9.2, 1.864, 8.323], [-0.836, 3.37, 8.323], [-5.854, 3.37, 8.323], [-4.182, 4.087, 8.323], [-9.2, 4.087, 8.323], [-4.182, 7.098, 8.323], [-9.2, 7.098, 8.323], [-0.836, 0.358, 8.323], [-5.854, 0.358, 8.323], [-3.338, 5.586, 9.768], [-8.361, 5.596, 9.757], [-1.679, 1.866, 9.771], [-6.696, 1.859, 9.752], [-3.351, 3.365, 9.764], [-8.368, 3.377, 9.764], [-1.665, 4.09, 9.766], [-6.692, 4.079, 9.757], [-1.668, 7.105, 9.774], [-6.688, 7.093, 9.76], [-3.35, 0.35, 9.77], [-8.374, 0.366, 9.766], [-0.835, 5.607, 11.219], [-5.846, 5.565, 11.216], [-4.182, 1.84, 11.211], [-9.209, 1.888, 11.233], [-0.832, 3.39, 11.225], [-5.862, 3.353, 11.209], [-4.184, 4.063, 11.221], [-9.19, 4.106, 11.224], [-4.174, 7.076, 11.251], [-9.218, 7.13, 11.216], [-0.848, 0.374, 11.262], [-5.838, 0.326, 11.201], [-1.732, 1.888, 12.588], [-6.673, 1.827, 12.595], [-1.65, 4.095, 12.674], [-6.713, 4.09, 12.65], [-1.672, 7.12, 12.732], [-6.722, 7.076, 12.566], [-3.294, 5.553, 12.589], [-8.36, 5.63, 12.607], [-3.368, 3.348, 12.671], [-8.337, 3.361, 12.674], [-3.36, 0.322, 12.712], [-8.34, 0.385, 12.6], [-6.257, 7.233, 14.602], [-5.352, 12.002, 14.197], [-4.322, 9.264, 14.014], [-8.884, 7.65, 14.623], [-8.017, 4.942, 15.028], [-7.058, 9.865, 15.028], [-11.51, 8.197, 14.854], [-10.721, 5.619, 14.029], [-9.731, 10.308, 14.177], [-13.708, 6.664, 14.841], [-12.566, 11.196, 14.728], [-5.858, 8.644, 17.052], [-5.026, 5.942, 17.003], [-4.109, 10.704, 16.897], [-8.74, 9.356, 17.023], [-7.743, 6.654, 17.069], [-6.794, 11.371, 17.164], [-11.42, 10.034, 16.926], [-10.451, 7.252, 17.066], [-9.681, 12.046, 17.015], [-13.202, 8.033, 17.062], [-12.347, 5.306, 16.944], [-5.628, 10.252, 19.303], [-4.716, 7.541, 19.303], [-3.803, 4.829, 19.303], [-8.365, 10.93, 19.303], [-7.453, 8.219, 19.303], [-6.54, 5.507, 19.303], [-11.102, 11.608, 19.303], [-10.19, 8.897, 19.303], [-9.277, 6.185, 19.303], [-12.927, 9.574, 19.303], [-12.015, 6.863, 19.303], [-6.236, 7.089, 21.569], [-5.324, 11.834, 21.569], [-4.411, 9.123, 21.569], [-8.973, 7.767, 21.569], [-8.061, 5.055, 21.569], [-7.148, 9.8, 21.569], [-11.71, 8.445, 21.569], [-10.798, 5.733, 21.569], [-9.886, 10.478, 21.569], [-13.535, 6.411, 21.569], [-12.623, 11.156, 21.569]]}, "structure_relaxed_by_DFT": {"cell_angstrom": [[0.0, 7.457, 0.0], [-10.036, 0.0, 0.0], [0.0, 0.0, 27.069]], "elements": ["Re", "Re", "B", "B", "B", "B", "Re", "Re", "B", "B", "B", "B", "Re", "Re", "B", "B", "B", "B", "Re", "Re", "B", "B", "B", "B", "Re", "Re", "Re", "Re", "B", "B", "B", "B", "B", "B", "B", "B", "Re", "Re", "Re", "Re", "B", "B", "B", "B", "B", "B", "B", "B", "Re", "Re", "Re", "Re", "B", "B", "B", "B", "B", "B", "B", "B", "Re", "Re", "B", "B", "B", "B", "Re", "Re", "B", "B", "B", "B", "Pt", "Pt", "Pt", "Pt", "Pt", "Pt", "Pt", "Pt", "Pt", "Pt", "Pt", "Pt", "Pt", "Pt", "Pt", "Pt", "Pt", "Pt", "Pt", "Pt", "Pt", "Pt", "Pt", "Pt", "Pt", "Pt", "Pt", "Pt", "Pt", "Pt", "Pt", "Pt", "Pt", "Pt", "Pt", "Pt", "Pt", "Pt", "Pt", "Pt", "Pt", "Pt", "Pt", "Pt"], "positions_angstrom": [[-4.295, 1.864, 5.593], [-9.313, 1.864, 5.593], [-4.233, 4.031, 5.5], [-9.252, 4.031, 5.5], [-4.234, 7.153, 5.502], [-9.252, 7.153, 5.502], [-0.725, 5.593, 5.593], [-5.743, 5.593, 5.593], [-0.785, 3.425, 5.503], [-5.803, 3.425, 5.503], [-0.786, 0.302, 5.501], [-5.804, 0.302, 5.501], [-1.678, 1.864, 6.836], [-6.696, 1.864, 6.836], [-1.697, 4.088, 6.856], [-6.715, 4.088, 6.856], [-1.697, 7.097, 6.856], [-6.715, 7.097, 6.856], [-3.342, 5.592, 6.836], [-8.36, 5.592, 6.836], [-3.322, 3.369, 6.855], [-8.341, 3.369, 6.855], [-3.322, 0.36, 6.855], [-8.341, 0.36, 6.855], [-0.836, 5.593, 8.323], [-5.854, 5.593, 8.323], [-4.182, 1.864, 8.323], [-9.2, 1.864, 8.323], [-0.836, 3.37, 8.323], [-5.854, 3.37, 8.323], [-4.182, 4.087, 8.323], [-9.2, 4.087, 8.323], [-4.182, 7.098, 8.323], [-9.2, 7.098, 8.323], [-0.836, 0.358, 8.323], [-5.854, 0.358, 8.323], [-3.337, 5.588, 9.766], [-8.359, 5.594, 9.757], [-1.68, 1.866, 9.767], [-6.699, 1.862, 9.754], [-3.349, 3.364, 9.768], [-8.365, 3.374, 9.766], [-1.668, 4.09, 9.77], [-6.695, 4.082, 9.761], [-1.67, 7.105, 9.774], [-6.694, 7.092, 9.756], [-3.347, 0.349, 9.77], [-8.367, 0.366, 9.76], [-0.819, 5.609, 11.217], [-5.838, 5.571, 11.198], [-4.204, 1.844, 11.211], [-9.223, 1.885, 11.209], [-0.829, 3.389, 11.22], [-5.863, 3.353, 11.215], [-4.193, 4.064, 11.218], [-9.194, 4.105, 11.225], [-4.178, 7.069, 11.241], [-9.222, 7.121, 11.192], [-0.846, 0.38, 11.251], [-5.835, 0.335, 11.184], [-1.707, 1.892, 12.612], [-6.672, 1.829, 12.607], [-1.66, 4.116, 12.643], [-6.707, 4.115, 12.664], [-1.679, 7.109, 12.71], [-6.712, 7.075, 12.554], [-3.319, 5.551, 12.612], [-8.376, 5.633, 12.614], [-3.362, 3.328, 12.644], [-8.358, 3.338, 12.687], [-3.349, 0.337, 12.686], [-8.352, 0.388, 12.57], [-6.23, 7.243, 14.573], [-5.373, 11.943, 14.298], [-4.322, 9.219, 14.02], [-8.892, 7.643, 14.574], [-8.014, 4.987, 15.001], [-7.082, 9.843, 15.002], [-11.538, 8.206, 14.842], [-10.728, 5.627, 14.037], [-9.74, 10.356, 14.289], [-13.674, 6.6, 14.85], [-12.572, 11.177, 14.684], [-5.82, 8.661, 17.009], [-5.01, 5.965, 16.99], [-4.057, 10.703, 16.893], [-8.704, 9.366, 17.004], [-7.708, 6.671, 17.034], [-6.733, 11.391, 17.099], [-11.374, 10.051, 16.914], [-10.416, 7.272, 17.026], [-9.638, 12.066, 16.991], [-13.177, 8.046, 17.032], [-12.295, 5.311, 16.912], [-5.614, 10.273, 19.243], [-4.702, 7.562, 19.243], [-3.789, 4.85, 19.243], [-8.351, 10.951, 19.243], [-7.439, 8.24, 19.243], [-6.526, 5.528, 19.243], [-11.088, 11.629, 19.243], [-10.176, 8.918, 19.243], [-9.264, 6.206, 19.243], [-12.913, 9.596, 19.243], [-12.001, 6.884, 19.243], [-6.222, 7.11, 21.509], [-5.31, 11.855, 21.509], [-4.397, 9.144, 21.509], [-8.959, 7.788, 21.509], [-8.047, 5.076, 21.509], [-7.135, 9.822, 21.509], [-11.697, 8.466, 21.509], [-10.784, 5.754, 21.509], [-9.872, 10.499, 21.509], [-13.521, 6.432, 21.509], [-12.609, 11.177, 21.509]]}, "work_of_adhesion_is_capped": "The calculated work to part is larger than the metal's own work of cohesion, so the work of adhesion is the latter. The work to part is the interface's, and a margin of under about 0.1 J/m² doesn't settle which would break first.", "run_times": ["search of a film's placings with PET-MAD (116 atoms): 90 s on 16 vCPUs (AMD EPYC).", "r²SCAN+rVV10 relaxation of a slab, 5 runs (44 to 116 atoms): 56 to 788 s each on 16 vCPUs (AMD EPYC)."]}